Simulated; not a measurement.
{"formula": "Na4Zr2Si3O12", "space_group": "R-3c", "property": "lattice thermal conductivity", "of": {"temperature_K": 600}, "method": {"name": "the phonons' Boltzmann equation with three-phonon, four-phonon and isotope scattering, and wave-like tunnelling between branches, on forces from r²SCAN", "program": "The DFT code, phono3py 4.13 and FourPhonon 1.3, with our own scripts for the force constants", "known_error": "In our tests near 300 K, some in PBEsol, crystals that were too anharmonic for this method or had imaginary modes came out at 0.3 to 4 times the measured value."}, "notes": ["An element's sites are numbered in the order in which the structure lists them.", "Wavevectors q are in the reciprocal axes of the conventional cell.", "The remaining notes are on the crystal's structure and ground state.", "A measured crystal that otherwise matches it is reported with a distortion to a lower symmetry, which the calculated one lacks.", "The gap in r²SCAN is typically 20 to 30% too narrow, by our tests."], "caution": "Some of these results are doubtful; see the notes after them.", "values": {"conductivity_W_per_m_K": null}, "structure": {"cell": {"a": 9.225, "c": 21.987}, "sites": [["Na", "6b", 0, 0, 0], ["Na", "18e", 0.3675, 0, 0.25], ["Zr", "12c", 0, 0, 0.146], ["Si", "18e", 0.7022, 0, 0.25], ["O", "36f", 0.012, 0.2003, 0.6902], ["O", "36f", 0.0176, 0.1844, 0.417]], "relaxed_in": "r²SCAN", "starting_structure": "a measured one from the Crystallography Open Database"}, "ground_state": {"method": "r²SCAN", "program": "dft", "energy_above_hull_meV_per_atom": 2, "magnetic_order": "none"}, "notes_on_the_results": {"notes": ["The conductivity isn't settled, since at 600 K the calculated widths of its phonons are on average 32.3% of their frequencies, counting none as over 100%, and we trust this perturbation theory only up to 8%. Without four-phonon scattering, whose calculated rates are unsure once they are so high, the mean width would be 16.7%. The fitted force constants give no imaginary phonon.", "The solution itself came to 1.02 W/(m K), as a mean over directions. That and the figures below may be far off, and count as no values. In our tests, crystals that were too anharmonic mostly came out at 0.4 to 0.9 times their measured conductivities, but CuI at 4 times. The force constants were fitted to the forces in 34 randomly displaced supercells, with Born charges found by perturbation theory with r²SCAN.", "By direction, the solution came to 0.98 W/(m K) in the plane of a and b, and 1.10 along c.", "The heat capacity is 2.90 MJ/(m³ K). In displacements as large as classical thermal motion's, the cubic forces are 21% of the harmonic ones. The strongest bonds set that figure, which says little of a loosely held atom. Over all the modes, most of which carry little heat, the phonons' widths are on average 32.3% of their frequencies, and would be 16.7% without four-phonon scattering. Four-phonon collisions make 38% of the scattering of those that carry the heat.", "Half of the heat is carried by phonons below 216 cm⁻¹, and nine tenths below 1014, in a spectrum that reaches 1102 and whose widest gap runs from 618 to 890. Half is carried by free paths of over 0.20 nm, in modes that hold 6.5% of the heat capacity. Half is carried by phonons that are faster than 1.4 km/s, and half by those that live longer than 0.16 ps. These medians follow whichever modes still carry the heat, so more scattering can raise them.", "By frequency, in steps of 200 cm⁻¹ from zero, the shares of the heat are 48, 22, 17, 2, 3 and 10%. By branch, counted from the lowest at each wavevector, the first 6 carry 5, 8, 0, 0, 1 and 0%, and the other 120 together 86%.", "These are the 8 modes with the largest shares of the heat on this mesh of 225 wavevectors, each with its number of equivalent wavevectors, its frequency, speed and lifetime, and their joint share: branch 9 at q = (0, 1/5, 1/3), ×6, 73 cm⁻¹, 6.3 km/s, 0.31 ps, 4.3%; branch 2 at q = (1/5, 0, 0), ×6, 37 cm⁻¹, 4.3 km/s, 0.37 ps, 3.0%; branch 2 at q = (0, 1/5, 1/3), ×6, 40 cm⁻¹, 3.6 km/s, 0.64 ps, 3.0%; branch 1 at q = (0, 1/5, 1/3), ×6, 36 cm⁻¹, 3.5 km/s, 0.51 ps, 2.2%; branch 2 at q = (1/5, 0, 1/3), ×6, 44 cm⁻¹, 3.8 km/s, 0.29 ps, 1.5%; branch 7 at q = (1/5, 0, 0), ×6, 65 cm⁻¹, 3.4 km/s, 0.22 ps, 1.1%; branch 123 at q = (0, 1/5, 1/3), ×6, 1035 cm⁻¹, 5.3 km/s, 0.26 ps, 1.1%; branch 123 at q = (1/5, 0, 1/3), ×6, 1036 cm⁻¹, 5.7 km/s, 0.20 ps, 0.9%. The modes nearest Γ also stand for the longer waves that the mesh misses, so their shares, and those of the lowest frequencies, depend on the mesh. The four-phonon rates are sampled at random, so the lifetime and share of a mode that is scattered mostly that way can be far off.", "It would be 11% higher without four-phonon scattering, the same with one isotope of each element, and the same by relaxation times. Tunnelling between modes gives 91% of it, or 0.93 W/(m K), which is left out of the shares of the heat above. In grains of 100 nm, whose walls scatter every phonon, it is 1.02 W/(m K), or 100% as much. That includes 0.93 W/(m K) of tunnelling, which was calculated again with the walls' scattering added to the modes' widths. Of the heat in those grains, tunnelling aside, half is carried below 217 cm⁻¹ and nine tenths below 1014, and the lowest three branches carry 13%. With tunnelling, the conductivity within such a grain is 0.98 W/(m K) along a, 0.98 along b and 1.10 along c. Tunnelling isn't calculated again for the mean values without four-phonon scattering and with one isotope of each element, but is held at 0.93 W/(m K).", "By the fitted force constants, the lowest optical mode at Γ is 41 cm⁻¹, with 73% of its kinetic energy on O (66% on O1) and 16% on Na (16% on Na2); and the lowest mode of the waves that double the cell, at q = (1/2, 0, 1/2), is 47 cm⁻¹, with 82% of its kinetic energy on O (73% on O1). A mode can be low because its atoms are heavy, so these shares needn't show which atom is held most loosely.", "At 600 K its phonons are strongly damped. Heat then also shifts their frequencies, which is left out, and can change the value by a third or more.", "A separate calculation of its harmonic spectrum, by frozen waves, found no imaginary mode at its own wavevectors.", "The remaining notes are on the crystal's structure and ground state.", "The crystal's relaxation began in space group R3c with 42 atoms in the primitive cell, and ended within 0.03 Å of the higher symmetry of space group R-3c."]}, "run_times": {"this_property": ["Drawing of randomly displaced supercells: 3 s on 4 vCPUs (AMD EPYC).", "r²SCAN single point, 38 runs: from 6 s (126 atoms, 2 k-points) to 72 s (210 atoms, 4 k-points) on 16 vCPUs, summing to 19 min.", "r²SCAN DFPT permittivity and Born charges with their ground state (42 atoms, 3×3×3 k-mesh, further k-points of its own for the field's response): 26 s on 16 vCPUs (Intel Xeon).", "phono3py and FourPhonon, phonon Boltzmann transport with three-phonon scattering and randomly sampled four-phonon processes, after a fit of force constants to given forces (42 atoms, 225 three-phonon q-points): 8.9 min on 16 vCPUs (AMD EPYC).", "Together these used 7.5 vCPU-hours."]}}